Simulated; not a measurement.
{"formula": "Ca10Si6F", "space_group": "I-42m", "property": "Bader charges", "method": {"name": "r²SCAN, with Bader's analysis of the density", "program": "our DFT code", "known_error": "In our tests on over 100 crystals, our DFT code's and VASP's mean charges of an element differed by 0.01 e in the median, and by about 0.3 e at most, in perchlorates, where our DFT code's match a calculation with all the electrons."}, "notes": ["Sites are numbered by element in the order of the structure's list, and are given only where an element's atoms differ by 0.05 e or more.", "A Bader charge is not an oxidation state: in a salt it's usually smaller, and in an alloy it also counts how the atoms share the space.", "Our own script averages the atoms' charges, and gives any maximum of the density on a bond between two like atoms of a non-metal or metalloid to those atoms.", "Electrons between the atoms, as in an electride, count as an atom's unless the density has a maximum there."], "caution": "The crystal's structure or ground state is in some doubt; see the notes after the results.", "structure": {"cell": {"a": 7.63, "c": 14.673}, "sites": [["Ca", "4d", 0, 0.5, 0.25], ["Ca", "8i", 0.1676, 0.1676, 0.101], ["Ca", "8i", 0.18, 0.18, 0.3904], ["Si", "4c", 0, 0.5, 0], ["Si", "8i", 0.1117, 0.1117, 0.7473], ["F", "2a", 0, 0, 0]], "relaxed_in": "r²SCAN", "starting_structure": "a calculated one from the Materials Project"}, "values": {"mean_charges_e": {"Ca": 1.34, "Si": -2.09, "F": -0.91}, "charges_of_unlike_sites_e": {"Ca1": 1.31, "Ca2": 1.39, "Ca3": 1.32, "Si1": -2.58, "Si2": -1.84}, "mean_basin_volumes_Å3": {"Ca": 15.6, "Si": 42.7, "F": 14.8}}, "ground_state": {"method": "r²SCAN", "program": "our DFT code", "energy_above_hull_meV_per_atom": 6, "magnetic_order": "ferromagnetic", "kind_of_order_is_decided_in_this_method": false}, "notes_on_the_results": {"notes": ["The remaining notes are on the crystal's structure and ground state.", "The magnetic order is undecided, since the lowest states are too close to rank with confidence. DFT often gives a metal weak moments that the real one lacks, so this one's may not be real."]}, "run_times": {"this_property": ["Our DFT code, r²SCAN single point with Bader charges (17 atoms, 200 k-points, spin-polarised): 50 s on 16 vCPUs (AMD EPYC)."]}}